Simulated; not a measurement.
{"title": "Si₂H₆(g) → Si₂H₅* + H*, at the two atoms of one dimer (bare Ge and bare Sn) on otherwise H-covered Ge(001)-2×1", "sort": "dissociative adsorption", "process": "epitaxy on Ge from the vapour, or its doping, pretreatment or contamination", "equation": "Si₂H₆(g) → Si₂H₅* + H*", "surface": "H-covered Ge(001)-2×1: rows of dimers, eight to a cell. Each dangling bond bears H, except at the reacting site. The site is the two atoms of one dimer (Ge and Sn), which are bare. What it costs to uncover a site isn't counted. In the equation, * marks a group on the surface.", "molecules": ["disilane"], "series": [{"series": "dissociative adsorption, as the site's atoms change (reaction: Si₂H₆(g) → Si₂H₅* + H*; crystal: Ge; face: (001)-2×1; cover of the other sites: H; site: the two atoms of one dimer)", "what_changes": "the site's atoms", "here": "at the two atoms of one dimer (bare Ge and bare Sn)"}, {"series": "dissociative adsorption, as the reaction changes (crystal: Ge; face: (001)-2×1; cover of the other sites: H; at the two atoms of one dimer (bare Ge and bare Sn))", "what_changes": "the reaction", "here": "Si₂H₆(g) → Si₂H₅* + H*"}, {"series": "dissociative adsorption, as the cover of the other sites changes (reaction: Si₂H₆(g) → Si₂H₅* + H*; crystal: Ge; face: (001)-2×1; at the two atoms of one dimer (bare Ge and bare Sn))", "what_changes": "the cover of the other sites", "here": "H"}], "method": {"slab": "The slab has 7 atomic layers, and was built at the bulk's r²SCAN+rVV10 lattice constants. Its lowest two layers are held, as is the underside's ending of H. The top's reconstruction and cover were chosen, and weren't tested against others. For this record DFT relaxed all but the 64 held atoms of the slab's 158 (SnGe₁₁₁H₄₆), in a periodic cell of 16.00 by 16.00 Å at 90° (2.56 nm²) that is 27.5 Å high.", "dft": "Plane-wave PAW DFT in our DFT code, with a cutoff of 510 eV (around which the plane waves fade out), the single k-point (0.25, 0.25), Gaussian smearing of 0.02 eV and a dipole correction. Each gas is one molecule in a box, at the same cutoff. Structures were converged on r²SCAN+rVV10's own forces, to 0.03 eV/Å unless a doubt says otherwise, by our optimiser, in which a learned potential only chooses the next point. Each energy is then a single point with a search for lower electronic states, magnetic ones included. The values in HSE06-D3(BJ), rev-vdW-DF2 and RPBE are such single points on r²SCAN+rVV10's structures, and not those methods' own minima or saddles. RPBE has no dispersion term, so can put a state that dispersion binds, as it does a large adsorbed molecule, far too high.", "search": "Paths were searched with the potential PET-MAD (PET-MAD-S 1.6, learned from r²SCAN without spin), with D3(BJ) added. From 2 choices of reacting atoms it relaxed 110 poses with the bonds half made, tried to climb from 16 of them to saddles, and drove the bonds from 10 other starts, and found 10 paths, repeats included. The choices were of these sorts: Si₂H₅ goes to the Ge atom and H to the Sn atom; Si₂H₅ goes to the Sn atom and H to the Ge atom. 2 of the lowest paths were then tried in DFT. The record gives one that runs downhill from the gas if there is one, and otherwise the lowest, preferring those without side reactions. Each saddle has a negative curvature in DFT, and was followed down on both sides. A lower path, or another reaction altogether, may exist. Any barrier between the gas and the path's start wasn't searched for in DFT.", "clusters": "A value “on a cluster” is the slab's in HSE06-D3(BJ), plus the named method's less HSE06-D3(BJ)'s on H18Ge8Si2Sn, which is cut from each structure around the reacting atoms, with H on its 12 cut bonds. A gas is its own cluster. Those runs are our DFT code's, all-electron and scalar-relativistic, with the functionals in x2c-TZVPPall with added diffuse functions, and with no counterpoise correction. Whatever the cluster leaves out, such as most of a molecule's binding by dispersion, stays the hybrid's. As a test of the cut, the change from r²SCAN+rVV10 to HSE06-D3(BJ) in the barrier differs by 0.01 eV between cluster and slab, or 1% of that value.", "zero_point_terms": "They are harmonic, from the vibrations of 14 atoms at and around the reacting bonds, with all the others held. Each is for r²SCAN+rVV10's own states, and needn't suit a method whose value is between others.", "warnings": "The optimiser's points go through the program's interface for dynamics, which can warn of a trajectory's energy whenever the search jumps to an unrelated structure. A real change of electronic state at a given structure shows against its single point, and is then listed as a doubt."}, "known_errors": ["This sort of step missed our check against measurements. Against 3 measured activation energies of hydrides' and HCl's sticking on Si(001) and Ge(001), with zero-point terms added and the lowest of our mechanisms for each, r²SCAN+rVV10 was off by 0.33 eV on average (98% of their mean size), and too low in each. On the same structures the error was 0.26 eV (77%) in HSE06-D3(BJ), 0.21 eV (62%) in rev-vdW-DF2, 0.19 eV (57%) in RPBE. An apparent activation energy of sticking is only a rough measure of the saddle's energy from the gas.", "In 94 random steps of this kind, a second search with two to four times the tries found a path more than 0.1 eV lower, or one with no barrier, in 6, where barriers averaged 1.0 eV. Six slower ones hadn't ended, and neither search can find a mechanism that wasn't among its routes.", "On our structures, mostly of non-metals, VASP's single points repeated 133 of r²SCAN+rVV10's barriers to 0.008 eV on average (1% of their mean size), and 159 reaction energies to 0.012 eV (1%). A finer k-mesh moved such values by under 0.01 eV on average (under 1%), and by 0.17 eV at most.", "Energies are electronic ones, extrapolated to no smearing, with no zero-point, thermal or entropy terms and no spin–orbit coupling. They hold for this slab and coverage, and the slab's size wasn't varied for this case."], "doubts": ["Some of these results are doubtful; see the notes after them."], "reacting_bonds": {"site_and_mechanism": "Si₂H₅ goes to the Ge atom and H to the Sn atom", "bonds_to_form": ["Si160–Ge11", "H161–Sn12"], "bonds_to_break": ["Si160–H161"]}, "outcome": "One saddle was found on the path.", "values": [{"quantity": "barrier"}, {"quantity": "saddle's energy from the gas"}, {"quantity": "reverse barrier"}, {"quantity": "largest rise"}, {"quantity": "adsorption energy", "definition": "The energy of the path's start less that of the reactants apart. It's negative where the gas binds, before it reacts. Only places near the reacting sites were searched.", "eV": {"r²SCAN+rVV10": -0.46, "HSE06-D3(BJ)": -0.62, "rev-vdW-DF2": -0.39, "RPBE": 0.23, "ωB97M-V on a cluster": -0.56}, "agreement": "The slab's 3 methods with dispersion agree on the sign, and span 0.23 eV, or 50% of r²SCAN+rVV10's value. RPBE, without dispersion, has the opposite sign to r²SCAN+rVV10.", "zero_point_term_to_add_eV": {"r²SCAN+rVV10": 0.02}}, {"quantity": "reaction energy", "definition": "The energy of the path's end less that of the reactants apart. It's negative where the step releases energy. The product is the minimum in which this path ends, and may not be the lowest.", "eV": {"r²SCAN+rVV10": -1.37, "HSE06-D3(BJ)": -1.53, "rev-vdW-DF2": -0.98, "RPBE": -0.49, "ωB97M-V on a cluster": -1.52}, "agreement": "The slab's 3 methods with dispersion agree on the sign, and span 0.55 eV, or 40% of r²SCAN+rVV10's value. RPBE, without dispersion, has the same sign as r²SCAN+rVV10.", "zero_point_term_to_add_eV": {"r²SCAN+rVV10": 0.01}}, {"quantity": "reaction energy to the lowest product found", "definition": "The same equation's energy, to the lowest product of a separate search over sites and conformers, which a learned potential proposed and DFT relaxed. No path to that product was calculated. This case's series take this value. Its route or site, before it relaxed: Si₂H₅ goes to the Sn atom and H to the Ge atom. In it Ge11 is bonded to H161, Ge27, Ge23 and Sn12; Sn12 is bonded to Si160, Ge28, Ge24 and Ge11; Si160 is bonded to H162, H163, Si159 and Sn12; H161 is bonded to Ge11.", "eV": {"r²SCAN+rVV10": -1.57, "HSE06-D3(BJ)": -1.74, "rev-vdW-DF2": -1.17, "RPBE": -0.59}, "agreement": "The slab's 3 methods with dispersion agree on the sign, and span 0.57 eV, or 36% of r²SCAN+rVV10's value. RPBE, without dispersion, has the same sign as r²SCAN+rVV10."}], "notes": ["HSE06-D3(BJ)'s values, and those on a cluster that build on them, are less sure, since the program warned of the path's start (dispersion reference change)."], "states": {"about": "All of these are r²SCAN+rVV10's, unless a key names another method. An atom's number is its place in the cell, and a bonded neighbour is any atom within about 1.3 times the sum of the covalent radii, which at a saddle can be a mere contact. Energies count from the surface before the step, with any arriving gas far away. An imaginary wavenumber is from DFT's curvature along a direction that the optimiser's model gave, so its size is a lower limit. Stiff vibrations are the harmonic ones above 1300 cm⁻¹, of the atoms around the reacting bonds alone. Bader's charges are left out where their basins were doubtful, and on a slab with covalent bonds between like atoms, where their signs can mislead. Löwdin's are on another scale, and are too positive by the electrons that their orbitals miss, as their mean shows. A slab's gap and edges are those of the whole thin slab at its k-points, surface states and underside included, so they aren't the material's own. Those points omit Γ, so they can overstate even the slab's gap, and serve only to compare states. Where a molecule has no bound empty level, its LUMO is a state of its box. The dipole is the whole cell's, and is positive where its positive end is on top.", "in_order": [{"state": "the surface before the step", "is": "a minimum", "bonded_neighbours_Å": {"Ge11": "Ge23 2.43, Ge27 2.43, Sn12 2.73", "Sn12": "Ge28 2.71, Ge24 2.71, Ge11 2.73"}, "loewdin_charges_e": {"Ge11": 0.16, "Sn12": 0.08, "mean of all atoms": 0.03}, "gap_eV": {"r²SCAN+rVV10": 1.05, "HSE06-D3(BJ)": 1.43}, "band_edges_from_the_vacuum_eV": {"r²SCAN+rVV10": {"highest_filled": -5.06, "lowest_empty": -4.02}, "HSE06-D3(BJ)": {"highest_filled": -5.22, "lowest_empty": -3.79}}, "dipole_e_Å": 0.17}, {"state": "the arriving gas", "is": "a molecule of Si₂H₆", "lengths_Å": {"Si160–H161": 1.48}, "stiff_vibrations_per_cm": [2209, 2214, 2215, 2216, 2224, 2225], "bonded_neighbours_Å": {"Si160": "H163 1.48, H162 1.48, H161 1.48, Si159 2.34", "H161": "Si160 1.48"}, "loewdin_charges_e": {"Si160": 0.4, "H161": -0.07, "mean of all atoms": 0.05}, "homo_lumo_gap_eV": {"r²SCAN+rVV10": 7.19, "HSE06-D3(BJ)": 7.45}}, {"state": "the path's start", "is": "a minimum", "energy_eV": -0.46, "lengths_Å": {"Si160–Ge11": 4.17, "H161–Sn12": 3.48, "Si160–H161": 1.48}, "stiff_vibrations_per_cm": [1880, 2210, 2216, 2225, 2234, 2243], "bonded_neighbours_Å": {"Ge11": "H165 1.95, Ge27 2.45, Ge23 2.45, Sn12 2.76", "Sn12": "Ge28 2.71, Ge24 2.71, Ge11 2.76", "Si160": "H161 1.48, H162 1.48, H163 1.48, Si159 2.34", "H161": "Si160 1.48"}, "loewdin_charges_e": {"Ge11": 0.13, "Sn12": 0.05, "Si160": 0.41, "H161": -0.07, "mean of all atoms": 0.03}, "gap_eV": {"r²SCAN+rVV10": 1.45, "HSE06-D3(BJ)": 1.85}, "dipole_e_Å": 0.46, "other_bonds_since_the_reactants": "Ge11–H165 formed"}, {"state": "the saddle", "is": "a saddle", "energy_eV": 0.33, "lengths_Å": {"Si160–Ge11": 2.73, "H161–Sn12": 2.23, "Si160–H161": 1.62}, "angles_deg": {"H161–Si160–Ge11": 63, "Si160–H161–Sn12": 152}, "imaginary_wavenumber_per_cm": 206, "stiff_vibrations_per_cm": [2167, 2178, 2189, 2203, 2212], "bonded_neighbours_Å": {"Ge11": "Ge27 2.45, Ge23 2.45, Si160 2.73, Sn12 2.73", "Sn12": "Ge24 2.65, Ge28 2.66, Ge11 2.73", "Si160": "H162 1.49, H163 1.49, H161 1.62, Si159 2.36, Ge11 2.73", "H161": "Si160 1.62"}, "loewdin_charges_e": {"Ge11": 0.01, "Sn12": 0.14, "Si160": 0.3, "H161": -0.04, "mean of all atoms": 0.03}, "gap_eV": {"r²SCAN+rVV10": 0.95, "HSE06-D3(BJ)": 1.22}, "dipole_e_Å": 0.19}, {"state": "the path's end", "is": "a minimum", "energy_eV": -1.37, "lengths_Å": {"Si160–Ge11": 2.38, "H161–Sn12": 1.72, "Si160–H161": 3.71}, "stiff_vibrations_per_cm": [1841, 2173, 2181, 2201, 2212, 2220], "bonded_neighbours_Å": {"Ge11": "Si160 2.38, Ge23 2.45, Ge27 2.45, Sn12 2.68", "Sn12": "H161 1.72, Ge28 2.60, Ge24 2.60, Ge11 2.68", "Si160": "H162 1.49, H163 1.49, Si159 2.33, Ge11 2.38", "H161": "Sn12 1.72"}, "loewdin_charges_e": {"Ge11": -0.09, "Sn12": 0.34, "Si160": 0.27, "H161": -0.08, "mean of all atoms": 0.03}, "gap_eV": {"r²SCAN+rVV10": 1.78, "HSE06-D3(BJ)": 2.18}, "dipole_e_Å": 0.2}]}, "structures": {"about": "Positions in Å of the reacting groups and the atoms that hold them, with the vacuum along +z. The slab is periodic in its plane, so two bonded atoms may be printed a cell apart. The minima and saddles are r²SCAN+rVV10's.", "the path's start": "Ge11 8.95 8.01 15.11; Sn12 11.56 8.01 16.02; Ge23 8.10 5.97 14.05; Ge24 11.90 6.07 14.16; Ge27 8.09 10.04 14.04; Ge28 11.91 9.93 14.15; Si159 7.16 7.20 17.64; Si160 8.86 6.13 18.84; H161 9.91 5.61 17.93; H162 9.44 7.12 19.77; H163 8.25 5.01 19.60; H164 6.32 8.06 18.51; H165 7.79 8.22 16.68; H166 6.30 6.32 16.80", "the saddle": "Ge11 8.81 8.00 15.29; Sn12 11.50 8.00 15.77; Ge23 8.07 5.99 14.09; Ge24 11.96 5.99 14.09; Ge27 8.08 10.01 14.09; Ge28 11.96 10.01 14.09; Si159 6.22 8.02 17.37; Si160 8.50 8.06 17.99; H161 10.01 8.01 17.42; H162 8.60 9.33 18.77; H163 8.59 6.87 18.89; H164 5.39 8.06 18.60; H165 5.92 9.20 16.52; H166 5.93 6.77 16.62", "the path's end": "Ge11 8.62 8.00 15.43; Sn12 11.30 8.00 15.49; Ge23 8.11 6.00 14.10; Ge24 11.92 5.92 14.06; Ge27 8.11 10.00 14.10; Ge28 11.92 10.08 14.06; Si159 6.05 8.02 18.63; Si160 8.22 7.99 17.78; H161 11.87 8.00 17.12; H162 8.96 9.18 18.30; H163 8.92 6.78 18.29; H164 6.10 8.03 20.12; H165 5.32 9.23 18.17; H166 5.31 6.81 18.19"}, "notes_on_the_results": {"doubts": ["Another proposed path, which might be lower, came to nothing in DFT. It reacted in another way first."]}, "run_times": ["relaxations with the learned potential PET-MAD and D3(BJ) (158 atoms): 48 s on 8 vCPUs (AMD EPYC).", "r²SCAN+rVV10 relaxation in our DFT code, with the learned potential PET-MAD choosing the steps, 9 runs (158 to 166 atoms): 99 to 804 s each on 16 vCPUs (AMD EPYC, Intel Xeon).", "r²SCAN+rVV10 single point in our DFT code, with a search for lower electronic states, 12 runs (158 to 166 atoms): 179 to 896 s each on 16 vCPUs (AMD EPYC, Intel Xeon).", "search for the step's paths with the learned potential PET-MAD and D3(BJ) (166 atoms): 1,533 s on 16 vCPUs (Intel Xeon).", "r²SCAN+rVV10 relaxation of a molecule in our DFT code, with the learned potential PET-MAD choosing the steps (8 atoms): 16 s on 8 vCPUs (AMD EPYC).", "r²SCAN+rVV10 single point of a molecule in our DFT code, with a search for lower electronic states (8 atoms): 25 s on 8 vCPUs (AMD EPYC).", "r²SCAN+rVV10 search for saddles and their ends in our DFT code, with the learned potential PET-MAD choosing the steps (166 atoms): 6,846 s on 16 vCPUs (Intel Xeon).", "search for the lowest product with the learned potential PET-MAD and D3(BJ) (166 atoms): 350 s on 16 vCPUs (Intel Xeon).", "rev-vdW-DF2 single point in our DFT code, with a search for lower electronic states, 2 runs (158 to 166 atoms): 301 to 657 s each on 16 vCPUs (AMD EPYC, Intel Xeon).", "RPBE single point in our DFT code, with a search for lower electronic states, 2 runs (158 to 166 atoms): 282 to 321 s each on 16 vCPUs (AMD EPYC, Intel Xeon).", "HSE06-D3(BJ) single point in our DFT code, with a search for lower electronic states, 2 runs (158 to 166 atoms): 40 to 43 s each on one H100.", "ωB97M-V single point in our DFT code, with a search for lower electronic states (166 atoms): 130 s on one H100.", "rev-vdW-DF2 single point of a molecule in our DFT code, with a search for lower electronic states (8 atoms): 11 s on 8 vCPUs (AMD EPYC).", "RPBE single point of a molecule in our DFT code, with a search for lower electronic states (8 atoms): 6 s on 8 vCPUs (AMD EPYC).", "HSE06-D3(BJ) single point of a molecule in our DFT code, with a search for lower electronic states (8 atoms): 13 s on 8 vCPUs (AMD EPYC).", "rev-vdW-DF2 single points on 3 structures in our DFT code, with a search for lower electronic states (166 atoms): 722 s on 16 vCPUs (Intel Xeon 6975P-C).", "RPBE single points on 3 structures in our DFT code, with a search for lower electronic states (166 atoms): 926 s on 16 vCPUs (Intel Xeon 6975P-C).", "a run of our DFT code that needed more memory (166 atoms): 615 s on 16 vCPUs (AMD EPYC).", "HSE06-D3(BJ) single points on 3 structures in our DFT code, with a search for lower electronic states (166 atoms): 127 s on one H100.", "r²SCAN+rVV10 force constants by finite differences in our DFT code, 4 runs (158 to 166 atoms): 1,089 to 7,321 s each on 16 vCPUs (AMD EPYC, Intel Xeon).", "r²SCAN+rVV10 force constants by finite differences in our DFT code (8 atoms): 80 s on 8 vCPUs (AMD EPYC).", "single points of a molecule or a capped cluster in HSE06-D3(BJ), ωB97M-V, r²SCAN+rVV10, in a triple-zeta basis, in our DFT code, 2 runs (8 to 21 atoms): 5 to 44 s each on 8 vCPUs (AMD EPYC, AMD EPYC 9755).", "single points of a molecule or a capped cluster in HSE06-D3(BJ), ωB97M-V, r²SCAN+rVV10, in a triple-zeta basis, in our DFT code, 3 runs (29 atoms): 43 to 53 s each on 16 vCPUs (AMD EPYC, Intel Xeon 6975P-C)."]}